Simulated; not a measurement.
{"conductor": "Ir (fcc)", "boundary": "Σ9 (114)[1-10] symmetric tilt boundary", "disorientation_deg": 38.9, "guest": "O", "series": ["The resistance that guests add to the Σ9 (114)[1-10] symmetric tilt boundary of Ir (fcc)", "The resistance that O adds to conductors' grain boundaries"], "method": "Landauer transmission at zero bias between two semi-infinite perfect crystals, from plane-wave PAW DFT in our DFT code, in r²SCAN, PBEsol, LAK (the meta-GGA of Lebeda, Aschebrock and Kümmel) and PBEsol+SOC (with spin–orbit coupling), all on one structure. The junction's potential comes from a slab of 117 atoms, with about 15 Å or more of each crystal, k-points that span 38 Å or more, a Gaussian smearing of 0.1 eV and no search for lower electronic states. Each crystal's potential comes from a bulk run of its own. The plane waves fade out smoothly around 570 eV in r²SCAN, 510 eV in PBEsol, 570 eV in LAK and 510 eV in PBEsol+SOC. The conductance per area, G, is averaged over the electrons' energies at 300 K, with the atoms at rest, and is summed over 490 inequivalent k-points in r²SCAN, which the program refined. With G₁ and G₂ the perfect crystals' ballistic conductances, the specific resistance is 1/G − (1/G₁ + 1/G₂)/2, a formula that takes the arriving electrons' directions to be randomised. 1 fΩ m² is 10⁻¹⁵ Ω m². Those sizes and methods are of the cell with 3.19 guests per nm². The clean boundary has the same cutoffs, in its own repeat.", "structure_found_by": "The clean boundary is flat, ordered and at 0 K. 18,417 trials on interatomic potentials, ranked by the learned potential PET-MAD, proposed its forms. r²SCAN relaxed the best in a periodic bicrystal, whose boundaries are about 12 Å apart, and this is the lowest that ended soundly, or the simplest that ties with it. It was then set between two perfect crystals at r²SCAN's lattice, which were held at the offset of that bicrystal's grains, and r²SCAN relaxed the 23 Å between them again, in a slab with about 7 Å or more of each. At 0.8 guests per nm², a learned potential proposed the guest's sites, r²SCAN relaxed 8 of them, and the lowest sound one was taken. Each denser cell starts from that site in a smaller repeat, with no new search, so it needn't be the lowest form at its coverage, and whether it would form wasn't calculated. Every cell was relaxed as a bicrystal with guests at one of its two boundaries, whose grains could part and slide, and then between perfect crystals as the clean one was. The guests are an ordered array, and not a random one. The dilute guest had no moment over 0.1 μB, so no cell has spin.", "tests": "On 15 ordered grain boundaries in 11 conductors, 25 Å of each crystal in the slab changed the resistance by at most 0.5%. Relaxing a region about 10 Å thicker around each of those boundaries changed its resistance by at most 2%. As a second code, SIESTA with TBtrans repeated 200 of our smaller ordered boundaries in PBEsol, on the same structures and by the same formula. Of those, 95 had a guest, and 183 were drawn at random. It gave no result on 2 more. Our DFT code's whole resistance differed from SIESTA's by a median 1.3%, and by at most 20%. In seven null tests, in which the guest was the host's own atom in a shaken supercell, the resistance came within 1.5% of the clean boundary's, and our margin for a real change is twice that. Without the refined run, what the guests add in the main method moved by a median 0.2% of the clean boundary's resistance, and by at most 3%, in 51 cells of 19 cases. A null test at copper's coherent twin was then 3.6% off, so without that run the margin is 7% at a boundary that reflects under a tenth.", "lab_check": "We found no usable measurement of what a known amount of an impurity adds to a boundary's resistance. On elemental metals' clean boundaries this method missed its lab check, as in earlier studies, since real polycrystals resisted up to several times as much.", "doubts": ["Some of these results are doubtful; see the notes after them."], "the_dilute_site": {"about": "In r²SCAN, PBEsol and RPBE, on r²SCAN's structures, scaled to each method's lattice, at a fixed length and at 0 K. A negative energy favours the boundary over the guest's lowest site in the bulk. In 20 tests, twice the area moved such an energy by about 0.04 eV on average (3 to 6% of the mean size), and by 0.2 eV at most. The lab check above isn't of these energies.", "sort": "in place of Ir", "distance_from_the_boundary's_plane_A": 0.55, "segregation_energy_eV": {"r²SCAN": -1.52, "PBEsol": -1.55, "RPBE": -1.37}}, "by_coverage": [{"guests_per_nm2": 0.8, "guests'_spacing_along_their_rows_and_between_those_A": [10.9, 11.5], "doubts": ["Some of these results are doubtful; see the notes after them."], "results": {"r²SCAN": {"specific_resistance_fOhm_m2": 0.577, "conductance_per_fOhm_m2": 0.9377, "perfect_crystal's_ballistic_conductance_per_fOhm_m2": 2.04, "percent_of_channels_reflected": 54.1, "program's_estimate_of_the_k_sum's_error_in_the_conductance_percent": 0.6}, "PBEsol": {"specific_resistance_fOhm_m2": 0.568, "conductance_per_fOhm_m2": 0.9498, "perfect_crystal's_ballistic_conductance_per_fOhm_m2": 2.06, "percent_of_channels_reflected": 53.9, "program's_estimate_of_the_k_sum's_error_in_the_conductance_percent": 0.6}, "LAK": {"specific_resistance_fOhm_m2": 0.601, "conductance_per_fOhm_m2": 0.9106, "perfect_crystal's_ballistic_conductance_per_fOhm_m2": 2.01, "percent_of_channels_reflected": 54.8, "program's_estimate_of_the_k_sum's_error_in_the_conductance_percent": 0.6}, "PBEsol+SOC": {"no_result": "It ran out of memory."}}, "clean_boundary's_specific_resistance_fOhm_m2": {"r²SCAN": 0.55, "PBEsol": 0.543, "LAK": 0.57, "PBEsol+SOC": 0.584}, "added_resistance_fOhm_m2": {"r²SCAN": 0.027, "PBEsol": 0.024, "LAK": 0.032}, "added_as_percent_of_the_clean": {"r²SCAN": 5, "PBEsol": 5, "LAK": 6}, "agreement": "All 3 methods with a value have it raise the resistance, by 5% to 6%.", "in_r²SCAN": {"guest's_neighbours_within_1.25_times_its_shortest_bonds_A": {"Ir": [2.07, 2.07, 2.08, 2.12]}, "widening_over_the_clean_boundary_A": -0.01, "grains'_slide_from_the_start_A": 0.0, "largest_change_in_a_distance_under_3.5_A_from_the_start_A": 0.02, "guest's_Bader_charge_e": -0.91}, "notes_on_the_results": {"doubts": ["In r²SCAN and PBEsol and LAK this cell or the clean one lacks the second, refined self-consistent run, so their difference is less sure."]}}, {"guests_per_nm2": 3.19, "guests'_spacing_along_their_rows_and_between_those_A": [2.7, 11.5], "doubts": ["Some of these results are doubtful; see the notes after them."], "results": {"r²SCAN": {"specific_resistance_fOhm_m2": 0.717, "conductance_per_fOhm_m2": 0.83, "perfect_crystal's_ballistic_conductance_per_fOhm_m2": 2.05, "percent_of_channels_reflected": 59.5, "program's_estimate_of_the_k_sum's_error_in_the_conductance_percent": 0.7}, "PBEsol": {"specific_resistance_fOhm_m2": 0.688, "conductance_per_fOhm_m2": 0.853, "perfect_crystal's_ballistic_conductance_per_fOhm_m2": 2.06, "percent_of_channels_reflected": 58.7, "program's_estimate_of_the_k_sum's_error_in_the_conductance_percent": 0.7}, "LAK": {"specific_resistance_fOhm_m2": 0.766, "conductance_per_fOhm_m2": 0.793, "perfect_crystal's_ballistic_conductance_per_fOhm_m2": 2.02, "percent_of_channels_reflected": 60.7, "program's_estimate_of_the_k_sum's_error_in_the_conductance_percent": 0.7}, "PBEsol+SOC": {"specific_resistance_fOhm_m2": 0.739, "conductance_per_fOhm_m2": 0.7988, "perfect_crystal's_ballistic_conductance_per_fOhm_m2": 1.95, "percent_of_channels_reflected": 59.0, "program's_estimate_of_the_k_sum's_error_in_the_conductance_percent": 0.7}}, "clean_boundary's_specific_resistance_fOhm_m2": {"r²SCAN": 0.55, "PBEsol": 0.543, "LAK": 0.57, "PBEsol+SOC": 0.584}, "added_resistance_fOhm_m2": {"r²SCAN": 0.167, "PBEsol": 0.145, "LAK": 0.196, "PBEsol+SOC": 0.154}, "added_as_percent_of_the_clean": {"r²SCAN": 30, "PBEsol": 27, "LAK": 34, "PBEsol+SOC": 26}, "agreement": "All 4 methods with a value have it raise the resistance, by 26% to 34%.", "in_r²SCAN": {"guest's_neighbours_within_1.25_times_its_shortest_bonds_A": {"Ir": [2.08, 2.09, 2.09, 2.09]}, "widening_over_the_clean_boundary_A": -0.11, "grains'_slide_from_the_start_A": 0.14, "largest_change_in_a_distance_under_3.5_A_from_the_start_A": 0.35, "guest's_Bader_charge_e": -0.92}, "notes_on_the_results": {"doubts": ["In r²SCAN and PBEsol and LAK and PBEsol+SOC this cell or the clean one lacks the second, refined self-consistent run, so their difference is less sure."]}}], "the_boundary": {"about": "In r²SCAN, for the clean boundary in the periodic bicrystal. A bond joins atoms within 3.28 Å. An atom is disturbed if its neighbours lie, as a root mean square, over a tenth of the shortest bond from their places in either grain.", "lattice_constants_A": [3.845, 3.845, 3.845], "energy_J_m2": 1.63, "excess_volume_A3_per_A2": 0.31, "repeat's_area_A2": 31.4, "the_boundary's_plane_is": "no mirror or glide plane", "disturbed_atoms_per_nm2": 38.3, "net_bonds_missing_per_nm2": 19.1, "shortest_distances_A": {"bicrystal": {"Ir–Ir": 2.56}, "bulk": {"Ir–Ir": 2.72}}}, "structure_at_3.19_guests_per_nm2": {"guest's_place_among_the_atoms_between_counted_from_0": 23, "repeat_in_the_plane_A": [[2.7188, 0.0, 0.0], [0.0, 11.5349, 0.0]], "lower_crystal": {"fills_the_heights_below_A": 0.024, "vectors_A": [[-2.7188, 0.0, 0.0], [0.0, -11.5349, 0.0], [1.3594, -4.4858, 0.4531]], "atoms_A": [["Ir", 2.039, 1.326, 5.689]]}, "atoms_between_A": [["Ir", 2.039, 9.02, 0.254], ["Ir", 0.68, 4.535, 0.705], ["Ir", 2.039, 0.043, 1.164], ["Ir", 0.68, 7.101, 1.61], ["Ir", 2.039, 2.61, 2.053], ["Ir", 0.68, 9.658, 2.525], ["Ir", 2.039, 5.18, 2.97], ["Ir", 0.68, 0.691, 3.434], ["Ir", 2.039, 7.744, 3.883], ["Ir", 0.68, 3.258, 4.303], ["Ir", 2.039, 10.302, 4.795], ["Ir", 0.68, 5.825, 5.231], ["Ir", 2.039, 1.338, 5.677], ["Ir", 0.68, 8.365, 6.164], ["Ir", 2.039, 3.874, 6.581], ["Ir", 0.68, 10.969, 7.039], ["Ir", 2.039, 6.447, 7.519], ["Ir", 0.68, 1.979, 7.947], ["Ir", 2.039, 9.082, 8.423], ["Ir", 0.68, 4.474, 8.759], ["Ir", 2.039, 0.073, 9.28], ["Ir", 0.68, 7.219, 9.729], ["Ir", 0.68, 9.672, 10.754], ["O", 2.039, 1.184, 11.034], ["Ir", 0.68, 5.101, 11.138], ["Ir", 0.68, 2.562, 11.829], ["Ir", 2.039, 7.211, 12.106], ["Ir", 2.039, 11.187, 12.457], ["Ir", 2.039, 4.392, 13.219], ["Ir", 0.68, 9.073, 13.53], ["Ir", 2.039, 1.877, 14.087], ["Ir", 0.68, 6.452, 14.438], ["Ir", 2.039, 10.913, 15.018], ["Ir", 0.68, 3.85, 15.452], ["Ir", 2.039, 8.34, 15.82], ["Ir", 0.68, 1.293, 16.319], ["Ir", 2.039, 5.776, 16.736], ["Ir", 0.68, 10.254, 17.223], ["Ir", 2.039, 3.207, 17.699], ["Ir", 0.68, 7.703, 18.095], ["Ir", 2.039, 0.651, 18.589], ["Ir", 0.68, 5.148, 19.016], ["Ir", 2.039, 9.624, 19.481], ["Ir", 0.68, 2.574, 19.949], ["Ir", 2.039, 7.064, 20.376], ["Ir", 0.68, 0.005, 20.85], ["Ir", 2.039, 4.501, 21.291], ["Ir", 0.68, 8.979, 21.75], ["Ir", 2.039, 1.932, 22.202], ["Ir", 0.68, 6.421, 22.646], ["Ir", 2.039, 10.904, 23.107]], "upper_crystal": {"fills_the_heights_above_A": 23.334, "vectors_A": [[2.7188, 0.0, 0.0], [0.0, 11.5349, 0.0], [-1.3594, 4.4858, 0.4531]], "atoms_A": [["Ir", 0.68, 10.264, 17.217]]}}, "notes_on_the_results": {"doubts": ["Few or none of the search's random starts led straight to this form, so a lower one may well exist."]}, "run_times": ["r²SCAN relaxation between two leads, in our DFT code (81 atoms): 20 s on one H200.", "r²SCAN relaxation of a bicrystal and its third vector, in our DFT code, 2 runs (200 atoms): 287 to 497 s each on 32 vCPUs (AMD EPYC).", "r²SCAN relaxation between two leads, in our DFT code, in which at least one calculation stopped for want of memory: 1,276 s on 32 vCPUs (AMD EPYC 9755).", "r²SCAN relaxation between two leads, in our DFT code (324 atoms): 94 s on one H100.", "r²SCAN transmission in our DFT code (468 atoms): 4,177 s on one H100.", "PBEsol transmission in our DFT code (468 atoms): 2,770 s on one H100.", "LAK transmission in our DFT code (468 atoms): 4,284 s on one H100.", "transmission in our DFT code, with no result as it ran out of memory, 3 runs: 47 to 51 s each on one H100.", "PBEsol+SOC transmission in our DFT code, in which at least one calculation stopped for want of memory, 3 runs: 3 to 6 s each on 32 vCPUs (AMD EPYC, Intel Xeon).", "r²SCAN transmission in our DFT code, 2 runs (117 atoms): 1,799 to 2,094 s each on 32 vCPUs (AMD EPYC 9755, Intel Xeon).", "PBEsol transmission in our DFT code, 2 runs (117 atoms): 1,155 to 2,540 s each on 32 vCPUs (AMD EPYC 9755, Intel Xeon).", "LAK transmission in our DFT code, 2 runs (117 atoms): 1,402 to 2,573 s each on 32 vCPUs (AMD EPYC 9755).", "PBEsol+SOC transmission in our DFT code, 2 runs (117 atoms): 291 to 529 s each on one H100.", "r²SCAN relaxation of a bicrystal and its third vector, in our DFT code, 2 runs (50 atoms): 148 to 307 s each on 16 vCPUs (Intel Xeon, Intel Xeon 6975P-C).", "r²SCAN relaxation between two leads, in our DFT code (81 atoms): 265 s on 32 vCPUs (AMD EPYC)."]}